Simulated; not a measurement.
{"formula": "Ge", "crystal": "Ge", "space_group": "Fd-3m", "property": "how much a point defect lowers the lattice thermal conductivity", "of": {"defect": "Re on Ge's site", "site": "8a (0.125, 0.125, 0.125)", "charge": -1, "unpaired_electrons": 0, "guest's_distance_from_that_site_in_r²SCAN_Å": 0.0, "masses_amu": {"Re": 186.2, "Ge": 72.6}, "1e20_per_cm3_as_percent_of_the_atoms": 0.23}, "series": ["Defects on Ge's site in Ge, at a charge of −1, as scatterers of heat", "Re on Ge's site in Ge, at each charge, as a scatterer of heat", "Re on Ge's site in different crystals, at a charge of −1, as a scatterer of heat"], "method": {"programs": "VASP 6.6.1 for the forces, phono3py 4.13 for three-phonon scattering and the Boltzmann equation, FourPhonon 1.3 for four-phonon scattering, and our own scripts for the sum over the three lowest branches, isotope scattering (by Tamura's formula), relaxations, force constants and T-matrix", "steps": ["The defect's spin and starting structure were taken from a separate search of ours in VASP, among several structures. By that search's energies in r²SCAN, set against HSE06's band edges, this is its stable charge for Fermi levels from 0.01 to 0.76 eV above the valence-band top, in a gap of 0.76 eV.", "It was relaxed in r²SCAN in supercells of 64 and 216 sites, and from r²SCAN's structure in HSE06 and in PBEsol in 64, each at that method's own lattice constants, in a uniform background charge. Since one k-point can distort a defect in the small supercell, r²SCAN relaxed it there with 4 symmetric ones, and the force that one alone then leaves was taken out of the other two methods' relaxations. Its distances and stretching constants are given for the large supercell in r²SCAN, and for the small one in the other two.", "In each of those, force constants were calculated for the guest and its first neighbours, and for any far-moved or spin-bearing atoms and their neighbours, by moves of ±0.02 Å, with symmetry used for equivalent atoms. In r²SCAN's small supercell that was done for the nearest 17 atoms, out to about the second neighbours, and every method takes the outer ones' part from there. HSE06 and PBEsol take the change from the small supercell to the large one from r²SCAN. Further out, to about 11 Å, the change in the force constants comes from the defect's strain and the pure crystal's third-order constants.", "Each phonon's rate of scattering is the T-matrix's, which holds to all orders for one defect in an endless crystal (after Mingo and others, 2010). It's averaged over the defect's orientations, multiplied by the concentration, and added to the phonon's other rates. A rate that is given for a frequency is a weighted mean over the phonons within about 12% of it, each scaled to it as the fourth power (or within about 20% and as the square, for the pure crystal's). So near a sharp resonance it can be far from the rate at that very frequency. Mass and bonds interfere, so their separate parts don't add up to the whole. A resonance here is a frequency at which one scattering channel's phase shift rises through an odd multiple of π/2, where that channel scatters as strongly as it can. It may be sharp or very broad, and is counted only if the shift goes on by at least 0.1π before it falls back. The shifts are found with the crystal's spectrum smoothed over about 0.2% of its highest frequency, so a resonance that needs a sharper feature of that spectrum, such as a flat band's edge, isn't counted. In 200 tests on coarser grids of frequencies and wavevectors, 96% gave the same result within 3%. In the others the lowest resonance moved by up to 60%, or was found on only one grid.", "The pure crystal was relaxed in each method, at 0 K and with no thermal expansion. HSE06's was relaxed in r²SCAN with the hybrid's change in the forces and stress added, as found in a supercell of 64 atoms.", "Its harmonic force constants come from moving each atom by ±0.02 Å, in r²SCAN in a supercell of 216 atoms. HSE06's and PBEsol's are those, plus the method's own difference from r²SCAN in 64 atoms. Each supercell has one k-point, away from Γ, and a cutoff of 420 eV. The host's Ge has its d shell in the PAW core.", "Its third- and fourth-order constants were fitted to the forces in small, randomly shaken supercells, in r²SCAN and in PBEsol. HSE06 has no fit of its own. It takes r²SCAN's, with the third order multiplied by 1.01, the ratio of the two methods' cubic forces in one shaken supercell.", "The conductivity is the lattice's alone, with three-phonon, four-phonon and natural isotope scattering, and is a mean over directions unless one is named. Relaxation times were summed over a mesh of 29,791 wavevectors, except in the three lowest branches, which our own script summed over 6,000 distinct ones that crowd towards Γ. There the three- and four-phonon rates are interpolated, with the three-phonon ones near Γ calculated on meshes two and four times as fine. For longer waves than were calculated, both are taken to fall as the square of the frequency. What the full solution of the Boltzmann equation adds to the relaxation times' result was taken from a mesh of 9,261 wavevectors, and the tunnelling between branches was added."], "known_error": "This method missed our pass mark against measurements at 300 K. For 11 impurities that give few free carriers, r²SCAN's added thermal resistivity is typically off by a factor of 1.6, either way, where the mark was 1.5. The worst three are off by 2.5 to 3, and the conductivity itself typically by 22%. Of 21 pairs of their samples that differ clearly, 15 are in the right order. A twelfth impurity gave no result. It's much worse for dopants that give free carriers. For five in Si, 3C-SiC and GaN, the measured added resistivity is typically four times r²SCAN's, and can be far more, probably because the carriers' own scattering is left out. So these values aren't those of a crystal with that many free carriers. The change in the force constants is cut off beyond the nearest atoms, in every method alike. Against r²SCAN's own forces for a frozen sound wave, on ten dopants, that put the bonds' part of the scattering off by about 10% in the middle of the acoustic band, and by a typical factor of 1.5 (2.7 at worst) at the lowest frequencies tested, either way. Against published calculations of 12 defects, r²SCAN's added resistivity is within 40% for nine. For three shallow dopants it's about two to four times smaller than theirs, which we haven't explained."}, "results": {"r²SCAN": {"mean_conductivity_at_300_K_without_free_carriers_W_per_m_K": {"pure": 57.9, "1e17 per cm³": 57.9, "1e18 per cm³": 57.3, "1e19 per cm³": 53.1, "1e20 per cm³": 36.9, "1e21 per cm³": 15.2}, "defects_per_cm3_that_lower_it_by": {"a tenth": 1.3e+19, "half": 2.2e+20}, "with_1e20_defects_per_cm3": {"fall_at_300_K_percent": 36, "added_thermal_resistivity_at_300_K_m_K_per_kW": 9.9, "conductivity_at_300_K_with_part_of_the_scattering_W_per_m_K": {"the change of mass alone": 38.7, "the change of the bonds alone": 46.6}, "other_conductivities_W_per_m_K": {"at 200 K": {"pure": 90.7, "with_defects": 51.3}, "at 400 K": {"pure": 42.4, "with_defects": 29.0}, "at 600 K": {"pure": 27.0, "with_defects": 20.4}, "with boundaries that limit free paths to 20 nm, at 300 K": {"pure": 8.64, "with_defects": 6.94}, "with boundaries that limit free paths to 100 nm, at 300 K": {"pure": 19.9, "with_defects": 13.4}, "with boundaries that limit free paths to 1000 nm, at 300 K": {"pure": 37.5, "with_defects": 22.3}}, "below_which_half_of_the_heat_is_carried_by_relaxation_times_at_300_K": {"frequency_THz": {"pure": 1.7}, "free_path_nm": {"pure": 270}}, "mean_scattering_rates_of_phonons_at_300_K_per_ns": {"0.5 THz": {"by_the_defects": 0.039, "by_their_mass_alone": 0.029, "by_their_bonds_alone": 0.01, "in_the_pure_crystal": 0.72}, "1 THz": {"by_the_defects": 0.86, "by_their_mass_alone": 0.66, "by_their_bonds_alone": 0.19, "in_the_pure_crystal": 3.2}, "1.5 THz": {"by_the_defects": 9.9, "by_their_mass_alone": 8.8, "by_their_bonds_alone": 1.7, "in_the_pure_crystal": 8.7}, "2 THz": {"by_the_defects": 73, "by_their_mass_alone": 59, "by_their_bonds_alone": 27, "in_the_pure_crystal": 21}, "3 THz": {"by_the_defects": 43, "by_their_mass_alone": 22, "by_their_bonds_alone": 22, "in_the_pure_crystal": 58}, "4 THz": {"by_the_defects": 14, "by_their_mass_alone": 8.8, "by_their_bonds_alone": 7.4, "in_the_pure_crystal": 55}}}, "lowest_resonance": "none up to 5 THz, below which over 90% of the pure crystal's heat is carried", "the_guest's_neighbours": [{"to": "4 Ge", "distance_Å": 2.39, "stretching_constant_eV_per_Å2": 11.9}], "Ge's_neighbours_in_the_pure_crystal": [{"to": "4 Ge", "distance_Å": 2.46, "stretching_constant_eV_per_Å2": 6.8}], "principal_stiffnesses_against_moving_that_atom_alone_eV_per_Å2": {"Re": [21.5, 21.5, 21.5], "Ge in the pure crystal": [11.7, 11.7, 11.7]}}, "HSE06": {"mean_conductivity_at_300_K_without_free_carriers_W_per_m_K": {"pure": 63.6, "1e17 per cm³": 63.5, "1e18 per cm³": 62.9, "1e19 per cm³": 57.9, "1e20 per cm³": 39.9, "1e21 per cm³": 16.3}, "defects_per_cm3_that_lower_it_by": {"a tenth": 1.1e+19, "half": 2.1e+20}, "with_1e20_defects_per_cm3": {"fall_at_300_K_percent": 37, "added_thermal_resistivity_at_300_K_m_K_per_kW": 9.3, "conductivity_at_300_K_with_part_of_the_scattering_W_per_m_K": {"the change of mass alone": 42.0, "the change of the bonds alone": 50.6}, "other_conductivities_W_per_m_K": {"at 200 K": {"pure": 99.6, "with_defects": 55.5}, "at 400 K": {"pure": 46.5, "with_defects": 31.4}, "at 600 K": {"pure": 29.7, "with_defects": 22.1}, "with boundaries that limit free paths to 20 nm, at 300 K": {"pure": 8.86, "with_defects": 7.1}, "with boundaries that limit free paths to 100 nm, at 300 K": {"pure": 20.7, "with_defects": 13.8}, "with boundaries that limit free paths to 1000 nm, at 300 K": {"pure": 39.8, "with_defects": 23.3}}, "below_which_half_of_the_heat_is_carried_by_relaxation_times_at_300_K": {"frequency_THz": {"pure": 1.7}, "free_path_nm": {"pure": 320}}, "mean_scattering_rates_of_phonons_at_300_K_per_ns": {"0.5 THz": {"by_the_defects": 0.038, "by_their_mass_alone": 0.027, "by_their_bonds_alone": 0.01, "in_the_pure_crystal": 0.64}, "1 THz": {"by_the_defects": 0.83, "by_their_mass_alone": 0.62, "by_their_bonds_alone": 0.2, "in_the_pure_crystal": 2.8}, "1.5 THz": {"by_the_defects": 9.5, "by_their_mass_alone": 7.9, "by_their_bonds_alone": 1.7, "in_the_pure_crystal": 8.0}, "2 THz": {"by_the_defects": 81, "by_their_mass_alone": 61, "by_their_bonds_alone": 28, "in_the_pure_crystal": 18}, "3 THz": {"by_the_defects": 44, "by_their_mass_alone": 22, "by_their_bonds_alone": 23, "in_the_pure_crystal": 58}, "4 THz": {"by_the_defects": 16, "by_their_mass_alone": 9.4, "by_their_bonds_alone": 10, "in_the_pure_crystal": 53}}}, "lowest_resonance": "none up to 5 THz, below which over 90% of the pure crystal's heat is carried", "the_guest's_neighbours": [{"to": "4 Ge", "distance_Å": 2.39, "stretching_constant_eV_per_Å2": 12.1}], "Ge's_neighbours_in_the_pure_crystal": [{"to": "4 Ge", "distance_Å": 2.46, "stretching_constant_eV_per_Å2": 7.2}], "principal_stiffnesses_against_moving_that_atom_alone_eV_per_Å2": {"Re": [21.6, 21.6, 21.6], "Ge in the pure crystal": [12.1, 12.1, 12.1]}}, "PBEsol": {"mean_conductivity_at_300_K_without_free_carriers_W_per_m_K": {"pure": 48.4, "1e17 per cm³": 48.4, "1e18 per cm³": 47.9, "1e19 per cm³": 44.2, "1e20 per cm³": 30.8, "1e21 per cm³": 13.2}, "defects_per_cm3_that_lower_it_by": {"a tenth": 1.2e+19, "half": 2.3e+20}, "with_1e20_defects_per_cm3": {"fall_at_300_K_percent": 36, "added_thermal_resistivity_at_300_K_m_K_per_kW": 12, "conductivity_at_300_K_with_part_of_the_scattering_W_per_m_K": {"the change of mass alone": 33.6, "the change of the bonds alone": 37.8}, "other_conductivities_W_per_m_K": {"at 200 K": {"pure": 77.1, "with_defects": 43.5}, "at 400 K": {"pure": 35.0, "with_defects": 24.0}, "at 600 K": {"pure": 21.8, "with_defects": 16.5}, "with boundaries that limit free paths to 20 nm, at 300 K": {"pure": 7.3, "with_defects": 5.79}, "with boundaries that limit free paths to 100 nm, at 300 K": {"pure": 16.0, "with_defects": 10.7}, "with boundaries that limit free paths to 1000 nm, at 300 K": {"pure": 30.3, "with_defects": 17.9}}, "below_which_half_of_the_heat_is_carried_by_relaxation_times_at_300_K": {"frequency_THz": {"pure": 1.4}, "free_path_nm": {"pure": 370}}, "mean_scattering_rates_of_phonons_at_300_K_per_ns": {"0.5 THz": {"by_the_defects": 0.057, "by_their_mass_alone": 0.037, "by_their_bonds_alone": 0.018, "in_the_pure_crystal": 0.77}, "1 THz": {"by_the_defects": 1.5, "by_their_mass_alone": 0.97, "by_their_bonds_alone": 0.39, "in_the_pure_crystal": 3.5}, "1.5 THz": {"by_the_defects": 37, "by_their_mass_alone": 25, "by_their_bonds_alone": 7.6, "in_the_pure_crystal": 12}, "2 THz": {"by_the_defects": 84, "by_their_mass_alone": 40, "by_their_bonds_alone": 55, "in_the_pure_crystal": 34}, "3 THz": {"by_the_defects": 54, "by_their_mass_alone": 20, "by_their_bonds_alone": 43, "in_the_pure_crystal": 80}, "4 THz": {"by_the_defects": 14, "by_their_mass_alone": 13, "by_their_bonds_alone": 5.0, "in_the_pure_crystal": 99}}}, "lowest_resonance": {"frequency_THz": 2.0}, "the_guest's_neighbours": [{"to": "4 Ge", "distance_Å": 2.38, "stretching_constant_eV_per_Å2": 12.0}], "Ge's_neighbours_in_the_pure_crystal": [{"to": "4 Ge", "distance_Å": 2.47, "stretching_constant_eV_per_Å2": 6.6}], "principal_stiffnesses_against_moving_that_atom_alone_eV_per_Å2": {"Re": [20.9, 20.9, 20.9], "Ge in the pure crystal": [10.9, 10.9, 10.9]}}}, "agreement": "At 300 K, 1e20 of these defects per cm³ lower the mean conductivity by 36% in r²SCAN, 37% in HSE06 and 36% in PBEsol. So the methods roughly agree on the added resistivity, whose largest value is 1.26 times the smallest. Beside that of the Ge that it replaces, the guest's mean stiffness is 83% higher in r²SCAN, 78% higher in HSE06 and 91% higher in PBEsol. In every method the change of mass alone scatters more than that of the bonds. The lowest resonance is at 2.0 THz in PBEsol, but r²SCAN and HSE06 have none in the range that was searched.", "structure": {"host": {"cell_in_Å": {"r²SCAN": {"a": 5.68}, "HSE06": {"a": 5.675}, "PBEsol": {"a": 5.701}}, "sites_in_r²SCAN": [["Ge", "8a", 0.125, 0.125, 0.125]], "origin_choice": 2, "starting_structure": "a measured one from the Crystallography Open Database"}, "the_guest's_place_in_r²SCAN_as_fractions_of_the_cell": [0.126, 0.125, 0.125], "nearby_atoms_in_r²SCAN_in_Å_from_the_guest_with_x_along_a_and_y_in_the_plane_of_a_and_b": [["Re", 0.0, 0.0, 0.0], ["Ge", 1.38, -1.38, 1.38], ["Ge", 1.38, 1.38, -1.38], ["Ge", -1.38, 1.38, 1.38], ["Ge", -1.38, -1.38, -1.38], ["Ge", -0.01, 2.84, 2.84], ["Ge", -0.01, -2.84, -2.84], ["Ge", -2.84, -2.83, -0.01], ["Ge", -2.84, 0.01, 2.84], ["Ge", 2.83, 2.83, -0.01], ["Ge", 2.84, 0.01, -2.84], ["Ge", 0.0, 2.84, -2.83], ["Ge", -2.84, -0.01, -2.83], ["Ge", -2.84, 2.84, 0.01], ["Ge", 0.0, -2.83, 2.83], ["Ge", 2.84, -2.84, 0.01], ["Ge", 2.83, -0.01, 2.83]]}, "notes": {"on all the methods": ["These values are for this defect alone, spread at random, with no clusters or precipitates. The higher concentrations may be far more than the crystal can dissolve.", "A charged defect comes with free carriers or with other defects that balance its charge, and their own scattering is left out, as is any heat that carriers conduct. For a shallow dopant, the free carriers can scatter more than the dopant does.", "Spin–orbit coupling is left out.", "In r²SCAN, the added resistivity at 1e20 per cm³ changes by 2% without the finest mesh of wavevectors, by relaxation times, and by 3.9% if the second neighbours' own force constants come from the strain alone.", "The pure crystal's band gap closes, or nearly so, at Γ in PBEsol. The supercells' k-points avoid Γ, and have a gap.", "The pure crystal's own force constants and scattering rates were calculated once beforehand, in 178 core-hours, which the runs below leave out.", "VASP prints its BRMIX warning once in a charged cell's first, rough run, since that starts from neutral atoms' density. That one is harmless."], "on PBEsol": ["Left free, it lost some of the symmetry of r²SCAN's structure in the small supercell, but gained under 1 meV by that. The single k-point lacks that symmetry too and is the likely cause, so it was relaxed again with the symmetry held, and that is the structure used."]}, "run_times": ["r²SCAN relaxation in VASP, 2 runs (64 to 216 atoms): 1,511 to 3,877 s each on 32 vCPUs (AMD EPYC).", "r²SCAN relaxation in VASP (64 atoms): 542 s on 16 vCPUs (AMD EPYC).", "r²SCAN force constants in VASP (64 atoms): 4,565 s on 16 vCPUs (AMD EPYC).", "the change in the force constants, and the supercell's stability, 4 runs: 2 s each on 4 vCPUs (AMD EPYC).", "r²SCAN force constants in VASP, 2 runs (216 atoms): 6,417 to 6,637 s each on 32 vCPUs (AMD EPYC, Intel Xeon).", "the change in the force constants, matched between the supercells, 3 runs: 2 s each on 4 vCPUs (AMD EPYC, Intel Xeon).", "the T-matrix, and the Boltzmann equation in phono3py, 3 runs: 275 to 454 s each on 16 vCPUs (AMD EPYC).", "the scattering's phase shifts, for any resonances, 3 runs: 84 to 106 s each on 16 vCPUs (AMD EPYC, Intel Xeon).", "HSE06 relaxation in VASP (64 atoms): 1,855 s on 16 vCPUs (AMD EPYC).", "HSE06 force constants in VASP (64 atoms): 7,246 s on 16 vCPUs (Intel Xeon).", "PBEsol relaxation in VASP, 2 runs (64 atoms): 328 to 336 s each on 16 vCPUs (AMD EPYC).", "PBEsol force constants in VASP (64 atoms): 1,080 s on 16 vCPUs (Intel Xeon)."]}